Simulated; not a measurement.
{"formula": "Ca3AlN3", "space_group": "P2_1/c", "property": "point defect", "of": {"defect": "C on N's site", "site": ["N", "4e", 0.2585, 0.6242, 0.5288]}, "method": {"name": "HSE06 supercell at one k-point, with the atoms held where r²SCAN left them after a search in PBEsol, and corrected for its size", "program": "VASP 6.6.1, with our DFT code for the band gap and the permittivities, and pydefect 0.10.1 for the correction"}, "notes": ["Each charge's spin was chosen at a k-point that splits degenerate levels, and in PBEsol unless another came close there, so a higher one may be the true one. Only the nearest neighbours are listed, so longer bonds may be left out.", "The remaining notes are on the crystal's structure and ground state.", "The gap in r²SCAN is typically 20 to 30% too narrow, by our tests."], "caution": "Some of these results are doubtful; see the notes after them.", "values": {"host_band_gap_eV": 3.64, "stable_charges": [1, 0, -1], "transition_levels": [{"charges": "+1/0", "above_valence_band_eV": 0.84, "below_conduction_band_eV": 2.8}, {"charges": "0/-1", "above_valence_band_eV": 1.63, "below_conduction_band_eV": 2.01}]}, "structure": {"cell": {"a": 6.854, "b": 6.099, "c": 9.761, "beta": 93.83}, "sites": [["Ca", "4e", 0.076, 0.1419, 0.1495], ["Ca", "4e", 0.3529, 0.7175, 0.8047], ["Ca", "4e", 0.3729, 0.2069, 0.9238], ["Al", "4e", 0.1601, 0.5904, 0.0601], ["N", "4e", 0.1033, 0.0389, 0.3823], ["N", "4e", 0.2585, 0.6242, 0.5288], ["N", "4e", 0.3397, 0.0685, 0.6762]], "relaxed_in": "r²SCAN", "starting_structure": "a calculated one from the Materials Project"}, "ground_state": {"method": "r²SCAN", "program": "our DFT code", "energy_above_hull_meV_per_atom": 0, "magnetic_order": "none"}, "notes_on_the_results": {"notes": ["Charges from +1 to −1 were calculated, in a supercell of 112 atoms whose images lie 12.2 Å apart. There, at one mean-value k-point, away from Γ, VASP relaxed eleven defect structures with PBEsol, and then, with r²SCAN, the best at each charge that the defect held. A relaxation stops, often at its first step in the second functional, once it is predicted to gain under 4 meV more in the first or 8 meV in the second, and that gain is counted. One that runs out of steps may have up to 50 meV left. The size correction (after Kumagai and Oba) uses a static permittivity of 15 to 22 by axis. Of three sites it is on the one that is lowest at a charge of −1, by 0.02 and 0.07 eV in PBEsol. Its other charges were started only there, and on another site its levels may differ.", "VASP then ran HSE06 on three of the defect's structures and on the perfect cell, with the atoms held. Those are the states that were stable in r²SCAN or might become so, and the hybrid hasn't tested any other charge. The valence-band top is the perfect cell's highest level, moved by r²SCAN's step from its k-point to the true top, and the gap of 3.6 eV is HSE06's by our DFT code.", "As the Fermi level rises through the gap, the defect's charge goes from +1 to 0, then −1. (+1/0) lies 0.84 eV above the valence-band top and 2.80 eV below the conduction-band bottom. (0/−1) lies 1.63 eV above the valence-band top and 2.01 eV below the conduction-band bottom.", "Counting from the valence-band top, the study from r²SCAN's energies, in the same gap, has (+1/0) at 0.92 eV; (0/−1) at 1.71 eV.", "At a charge of −1, it has 1 Al at 1.97 Å and 6 Ca at 2.42 to 2.77 Å, where N had 1 Al at 1.90 Å and 6 Ca at 2.40 to 2.79 Å. At a charge of 0, with one unpaired electron and 65% of the atoms' spin on one C, it has 1 Al at 2.01 Å and 6 Ca at 2.43 to 2.86 Å, where N had 1 Al at 1.90 Å and 6 Ca at 2.40 to 2.79 Å. At a charge of +1, with two unpaired electrons and 63% of the atoms' spin on one C, it has 1 Al at 2.02 Å and 6 Ca at 2.53 to 2.89 Å, where N had 1 Al at 1.90 Å and 6 Ca at 2.40 to 2.79 Å.", "HSE06 often makes so wide a gap too narrow, by a few tenths of an eV or, in the widest, by over 2 eV, so levels may lie further from one edge or both than is given, and one just inside the true gap may be missed."], "on_the_method": {"known_error": "Only two deep acceptors' levels were checked, which were 0.06 and 0.13 eV deeper than measured."}}, "run_times": {"this_property": ["Our DFT code, r²SCAN single point (28 atoms, 24 k-points): 16 s on 4 vCPUs (AMD EPYC).", "Our DFT code, HSE06 single point with band energies (28 atoms, 18 k-points, bands at 6 k-points): 2.1 min on 16 vCPUs (AMD EPYC).", "Our DFT code, r²SCAN single point with band energies (28 atoms, 48 k-points, bands at 4 k-points): 11 s on 16 vCPUs (AMD EPYC).", "Our DFT code, r²SCAN DFPT Γ-point phonons, permittivity and Born charges with their ground state (28 atoms, 24 k-points, further k-points of its own for the field's response): 81 s on 16 vCPUs (AMD EPYC).", "pydefect, finite-size charge corrections, 13 runs: 2 to 4 s each on 4 vCPUs (AMD EPYC), summing to 36 s.", "Its runs, timed or not, include those on the perfect crystal, and the semilocal search for the defect's structures."]}}